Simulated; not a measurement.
{"formula": "NbO2", "space_group": "I4_1/a", "property": "the electronic and static permittivities, Born charges and optical vibrations at Γ", "method": {"name": "the dielectric response, starting from the crystal as relaxed in revPBE", "program": "our DFT code", "run_in": "revPBE", "as_run": ["Our DFT code calculated the response to a field and the vibrations at Γ by perturbation theory in revPBE, for the relaxed crystal."], "by_quantity": ["birefringence: revPBE, of the electrons alone, at long wavelengths; in size", "refractive index: revPBE, of the electrons alone, at long wavelengths"], "in_general": "Perturbation theory gives the electronic permittivity and, except in most magnets, the Born charges. Where it can't take the ground state's functional, another stands in. Harmonic vibrations give the ions' part. Against measurements, r²SCAN's electronic permittivity was typically 5% off (HSE06's 2%), at worst 31% high or 66% low, and the top frequency 3%. Across 120 crystals, r²SCAN's static permittivity was typically 4% off below 20, and 21% above. Our DFT code gives the electrons' response and force constants. A repeat uses VASP. Our own scripts take slopes where runs give only forces or Berry phases, impose symmetry and sum rules, find the modes, and apply Gonze and Lee's formulas.", "caveats": ["In our tests r²SCAN's ε∞ was 7% above measurement in GaAs, but 29% in Cu₂O, whose band edge has d states."]}, "notes": ["Our DFT code calculated the response to a field and the vibrations at Γ by perturbation theory in revPBE, for the relaxed crystal."], "caution": "Some of these results are doubtful; see the notes after them.", "structure": {"origin_choice": 2, "cell": {"a": 13.865, "c": 6.066}, "sites": [["Nb", "16f", 0.1135, 0.1243, 0.4738], ["Nb", "16f", 0.125, 0.3843, 0.2187], ["O", "16f", 0.0134, 0.374, -0.0126], ["O", "16f", 0.0254, 0.3759, 0.5041], ["O", "16f", 0.1249, 0.0226, 0.7486], ["O", "16f", 0.1252, 0.0138, 0.258]], "relaxed_in": "revPBE", "starting_structure": "a measured one from the Crystallography Open Database"}, "values": {"electronic_permittivity": 11.94, "static_permittivity": 36.0, "refractive_index": 3.455, "birefringence": 0.206, "lowest_optical_vibration_at_Γ_in_cm⁻¹": 75, "highest_vibration_at_Γ_without_the_longitudinal_shift_in_cm⁻¹": 721, "highest_vibration_at_Γ_with_the_longitudinal_shift_in_cm⁻¹": 721}, "notes_on_the_results": {"notes": ["Electronic permittivity ε∞, with the ions held: 12.41 in the plane of a and b and 11.00 along c, with a mean of 11.94. Well below the gap and above the vibrations, the mean gives a refractive index of 3.455, and the birefringence is 0.206, with the lower index for a field along c. In revPBE, whose gaps are usually too narrow, the least direct gap is only 0.63 eV, so the index and the figures that follow from it may be too large. In our tests r²SCAN's ε∞ was 7% above measurement in GaAs, but 29% in Cu₂O, whose band edge has d states.", "Born charges in e, as means over directions: Nb1 +5.61 (principal values +3.95, +4.93 and +7.95), Nb2 +4.39 (principal values +2.30, +2.88 and +8.00), O1 −1.99 (principal values −4.26, −1.38 and −0.33), O2 −2.80 (principal values −4.39, −2.91 and −1.11), O3 −2.97 (principal values −4.97, −2.84 and −1.12), O4 −2.24 (principal values −4.78, −1.37 and −0.57).", "Static permittivity, with the ions free and the cell held: 41.4 in the plane of a and b and 25.4 along c, with a mean of 36.0. Of the 24.1 that the ions add to the mean, 6.58 comes from the vibration at 134 cm⁻¹ (kinetic energy 72% Nb and 28% O), 3.70 from that at 222 cm⁻¹ (81% O and 19% Nb) and 3.60 from that at 237 cm⁻¹ (90% O). The lowest vibration that adds 0.1 or more is at 96 cm⁻¹ (59% Nb and 41% O), and adds 0.66. The polar vibrations' mean frequency, weighted by what each adds and taken over inverse squares, is 187 cm⁻¹.", "Optical vibrations at Γ, without the longitudinal shift, run from 75 to 721 cm⁻¹, and number 141. The lowest one's kinetic energy is 88% Nb and 12% O, and the highest one's 98% O. With the field that a long polar wave brings, the polar vibrations reach 710 cm⁻¹ at most, so the highest frequency is still the 721 of one that isn't polar."], "on_the_method": {"caveats": ["In revPBE, whose gaps are usually too narrow, the least direct gap is only 0.63 eV, so the index and the figures that follow from it may be too large."]}}, "run_times": {"this_calculation": ["Our DFT code, revPBE DFPT Γ-point phonons, permittivity and Born charges with their ground state (48 atoms, 81 k-points, 160-point k-mesh for the field's response in a reduced basis): 67 min on 32 vCPUs (Intel Xeon)."]}}